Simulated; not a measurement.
{"film": "amorphous In–Ga–Zn oxide (In:Ga:Zn = 3:2:1)", "defect": "one added F", "series": "Added F atoms in amorphous In–Ga–Zn oxide (In:Ga:Zn = 3:2:1), from site to site", "method": "Plane-wave PAW DFT in our DFT code, at the one k-point (¼, ¼, ¼) and at the film's own fixed lattice. r²SCAN found the structures, with the middle of a smooth cutoff at 330 eV in the searches and then at 540 eV. HSE06, DD-PBE0 and HISS are single points at those structures, at 510 eV. DD-PBE0 has 1/ε∞ = 0.267 of exact exchange, by the film's calculated ε∞, and HISS is a double range-separated hybrid. An even number of electrons was relaxed without spin, and then tested for a lower magnetic state in r²SCAN, but not in the hybrids. \"HSE06, relaxed\" is no single point, but has each structure converged again in HSE06. At each charge DFT relaxed starting structures about the site. Where a first round of those gave a form of the wanted sort, with an even number of electrons, a learned potential proposed more. The lowest form of that sort was taken, which needn't be the lowest in the cell. Where hops were searched, it then settled, step by step, into any lower minimum that it reaches with its charge kept, either over less than 0.2 eV or, if that minimum is no hop away, by a way no higher than its lowest hop. The film wasn't annealed about it. Only the ion F⁻ was searched, between the film's atoms or in the place of an O that it pushes out. The first starts lay within about 3.5 Å of the chosen O, and were followed wherever they relaxed to. A formation energy has the Fermi level at the same method's conduction edge, counts F from ½F₂ at rest, and has Kumagai and Oba's correction for a charge's images. The edges are from a 2×2×2 mesh through Γ. Electrons that spread over more than a quarter of the atoms are the band's, and give no value. Atoms' charges and spins, lengths and harmonic wavenumbers are r²SCAN's, the last with all but the defect's own atoms held. A free energy adds the ideal gases, those atoms' modes and an O₂'s spin states, less the chosen O's three modes for each O of the film that those atoms include or replace, and no other change in the film's vibrations or edges. To see whether the glass itself had relaxed, each of r²SCAN's forms was undone and relaxed, which can miss a gain. A form one hop away wasn't, and may include one. It's the end of a hop that was recorded, and others may end lower. In, Ga and Zn count as bonded to O, F or N within 2.65, 2.35 and 2.5 Å, and to Cl within 0.35 more. Two anions are bonded within 2.1 Å, or 2.3 with Cl. A metal's count of O leaves out an added O₂. Its bond to O is broken or made if it passes that length by 0.15 Å on both sides. Coordinates are in Å from the middle of the defect's anions, or from the O that has most of a lone hole, as are a form's distances to the chosen site and to other forms. The film's change leaves out any atom that is added or taken out, with its bonds.", "film's_making": "The film is modelled by 8 cubic, periodic and stoichiometric cells of 174 atoms, with no surface and no hydrogen of their own. A learned potential cooled each from a melt, at 10 K/ps from 1,900 to 700 K, at no pressure. r²SCAN relaxed the cells to zero pressure, though a cube keeps a shear stress of about 1 GPa, and aged them: it put a vacancy (neutral, and +2) or a proton at each O, or a hydride beside each metal atom, relaxed, undid that and relaxed again, and kept any form that was over 0.04 eV lower with no O–O or metal–metal bond. A wider search can still find lower ones. A sputtered or ALD film isn't made so, and its structure may differ.", "known_errors": "At 30 sites of ten such defects in three compositions, r²SCAN's search was repeated with up to twice the starts and other random shakes. Of their 55 forms, 51 kept their energy within 0.05 eV. The other four differed by 0.3 to 0.5 eV (20 to 35% of r²SCAN's mean gap), two each way, so a search can miss a lower form. In cells four times as large, relaxed again in r²SCAN at the lower cutoff and with no new search, 55 formation energies moved by 0.13 eV, and 39 levels by 0.12 (root mean squares; both about 9% of that gap). Those of charged added O, of two holes and of two trapped electrons moved by up to 0.5. At the same structures, 16 r²SCAN levels differed in VASP by 0.04 eV, and 47 formation energies by 0.08 (root mean squares; 3 and 6% of that gap).", "lab_check": "No energy or level of this defect in an amorphous film was compared with a measurement, so those and their trends with composition are unchecked. In crystals, the enthalpies of making ZnF₂ and GaF₃ from their metals' oxides and F₂, with O₂ given off, were compared with measured ones, at 298 K and with r²SCAN's harmonic modes. HSE06's were 2.5% off (0.05 eV for each F; a root mean square), within our bar of 0.2 eV, r²SCAN's and DD-PBE0's 3%, and HISS's 6%. HSE06's gap of amorphous InGaZnO₄ is 21% under measured ones, and DD-PBE0's and HISS's are 8 to 9% over.", "cell": {"atoms": "In36 Ga24 Zn12 O102", "side_Å": 13.07, "film's_density_g/cm³": 6.15}, "site": "cell 7, site 80, an O that was chosen at random, apart from its cell's others", "cell's_gap_eV": {"r²SCAN": 1.29, "HSE06": 2.39, "DD-PBE0": 3.25, "HISS": 3.32, "HSE06, relaxed": 2.43}, "calculated_static_permittivity_in_the_correction": 14.0, "charges": [{"charge": "−1", "starting_structures": "45", "it_is": "a fluoride ion", "its_anions": [{"atom": "F", "its_metals_(and_how_many_O_each_has)": "Ga at 2.00 Å (4 O), In at 2.30 Å (5 O), In at 2.51 Å (4 O)", "Bader_charge_e": -0.8}], "from_the_chosen_site_Å": 4.07, "film's_change": {"furthest_move": "O by 0.42 Å", "bonds_made": "1 In–O"}, "atoms_within_3.5_Å_xyz": "F 0.00 0.00 0.00; Ga -0.74 -1.58 -0.97; In -1.09 -0.62 1.93; In 1.33 2.06 0.52; O -0.63 -2.40 0.72; O -0.32 1.95 1.67; O 0.44 -1.13 -2.35; O -2.73 0.12 0.83; O -2.12 -0.65 -1.86; O 2.92 0.73 0.31; O 0.79 2.82 -1.34", "its_own_atoms'_wavenumbers_cm⁻¹": [359, 277, 176], "formation_energy_eV": {"r²SCAN": -2.98, "HSE06": -2.93, "DD-PBE0": -3.33, "HISS": -3.59, "HSE06, relaxed": -2.95}, "of_which_the_images'_correction_in_r²SCAN_eV": 0.09, "to_add_for_a_free_energy_eV": {"against": "1 bar of F₂", "100 °C": 0.32, "250 °C": 0.44}}], "note_on_the_runs": "A run of rough relaxations has up to four, with the time of all and the steps of the longest.", "run_times": ["rough r²SCAN relaxations of a search, in our DFT code, 13 runs (174 to 175 atoms): 109 to 2,134 s each on 4 vCPUs (AMD EPYC, Intel Xeon).", "relaxations with a learned potential, and not DFT (175 atoms): 7 s on one shared H100.", "r²SCAN relaxation and single point, in our DFT code (175 atoms): 211 s on 8 vCPUs (AMD EPYC).", "single points in HSE06, DD-PBE0, HISS, with the search for lower states, in our DFT code (175 atoms): 56 s on one H100.", "HSE06 relaxation and single point, in our DFT code (175 atoms): 25 s on one H100.", "r²SCAN force constants by finite differences, in our DFT code, 2 runs (174 to 175 atoms): 222 to 235 s each on 8 vCPUs (AMD EPYC).", "the molecule F₂ in each method, with its modes, in our DFT code (2 atoms): 270 s on 8 vCPUs (AMD EPYC).", "rough r²SCAN relaxations of a search, in our DFT code (174 atoms): 15 s on one H200.", "r²SCAN relaxation and single point, in our DFT code (174 atoms): 17 s on one H200.", "single points in HSE06, DD-PBE0, HISS, with the search for lower states, in our DFT code (174 atoms): 40 s on one H200.", "HSE06 relaxation and single point, in our DFT code (174 atoms): 29 s on one H200.", "single points in r²SCAN, HSE06, DD-PBE0, HISS, with the search for lower states, in our DFT code (174 atoms): 172 s on one H200.", "single points in HSE06, with the search for lower states, in our DFT code (174 atoms): 41 s on one H200."]}